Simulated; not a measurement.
{"formula": "InNbO4", "space_group": "P2/c", "property": "the elastic constants, and the bulk, shear and Young's moduli, in a hybrid", "method": {"name": "small strains in a hybrid, starting from the crystal as relaxed in PBE0", "program": "dft", "run_in": "PBE0", "as_run": ["The DFT code strained the relaxed crystal in PBE0. Its stresses are corrected for a coarse k-mesh by runs of r²SCAN."], "in_general": "The crystal is strained slightly along each independent direction, in the hybrid that relaxed it and its own magnetic order. Each cell's atoms are relaxed on a coarse k-mesh, and r²SCAN's change of stress on a fine one corrects for that, except in a magnetic or correlated insulator, or where a strain nearly closes r²SCAN's gap. The moduli are Hill's means at 0 K. The DFT code relaxes the crystal and each strained cell's atoms, and gives the stresses. Our own scripts combine them and fit the constants."}, "notes": ["The DFT code strained the relaxed crystal in PBE0. Its stresses are corrected for a coarse k-mesh by runs of r²SCAN."], "structure": {"cell": {"a": 4.844, "b": 5.789, "c": 5.139, "beta": 91.1}, "sites": [["In", "2e", 0, 0.181, 0.25], ["Nb", "2f", 0.5, 0.6772, 0.25], ["O", "4g", 0.2404, 0.121, 0.5995], ["O", "4g", 0.2865, 0.3964, 0.0618]], "relaxed_in": "PBE0", "starting_structure": "a measured one from the Crystallography Open Database"}, "values": {"bulk_modulus_in_GPa": 187, "shear_modulus_in_GPa": 70, "Young's_modulus_in_GPa": 186}, "notes_on_the_results": {"notes": ["Elastic constants in GPa (atoms relaxed under strains of about 1%, x along a and y in the plane of a and b): C₁₁ = 277, C₁₂ = 152, C₁₃ = 158, C₂₂ = 254, C₂₃ = 118, C₃₃ = 306, C₄₄ = 73.3, C₅₅ = 95.8, C₆₆ = 57.3, C₁₅ = 1.6, C₂₅ = −7.8, C₃₅ = 18.6, C₄₆ = −14.1.", "A polycrystal, by Hill's mean: bulk modulus 187 GPa, shear modulus 69.9 GPa, Young's modulus 186 GPa, Poisson's ratio 0.33.", "Held at PBE0's lattice and not its own, and with its atoms relaxed, r²SCAN gives a bulk modulus of 187 GPa and a shear modulus of 68.8 GPa."]}, "run_times": {"this_calculation": ["r²SCAN relaxation in a fixed cell for the elastic constants, 9 runs (12 atoms, 150 k-points): from 8 s (5 steps) to 19 s (6 steps) on 16 vCPUs, summing to 1.9 min.", "PBE0 relaxation in a fixed cell for the elastic constants, 8 runs (12 atoms, 24 k-points): from 10 s (4 steps) to 29 s (5 steps) on 16 vCPUs, summing to 2.1 min.", "r²SCAN single point for the elastic constants, 16 runs (12 atoms): from 3 s (24 k-points) to 9 s (150 k-points) on 4 vCPUs (AMD EPYC), summing to 89 s.", "Together these used 70 vCPU-minutes."]}}